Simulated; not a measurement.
{"what": "Modifying a surface, as before an etch: H replaced by Br, on 4H-SiC(000-1), with one H on each top C atom", "coverage": "6 exchanges in the cell, which is 6.1 per nm², or 1/2 for each (1×1) cell of the unreconstructed face", "series": "The coverage changes, through 1, 3, 6, 9 and 12 in the cell.", "method": "Plane-wave PAW DFT in our DFT code, with a smooth cutoff centred on 570 eV, a Γ-centred 3×3 mesh, a dipole correction, and Gaussian smearing of 0.02 eV, extrapolated to zero. Slabs and gases were relaxed in r²SCAN+rVV10. RPBE, rev-vdW-DF2 and HSE06 are single points on the r²SCAN+rVV10 structures and lattice, and of those only rev-vdW-DF2 has dispersion. The cell keeps the untreated lattice, so a modified layer can be strained. Energies have no zero-point, thermal or spin–orbit terms, and none is a barrier. Each slab's energy had a search for lower electronic states, spin-polarised ones included (a lighter one in HSE06). Each gas is the lowest of a few shapes, in each functional's own lowest spin, which needn't be the measured ground state.", "starting_surface": "C₄₈H₂₄Si₄₈, over 98.3 Å². The slab was cut from the bulk crystal, with 4 bilayers and an H-capped back. The lowest bilayer and its H are held. It ends on a hexagonally stacked bilayer, which is one of this polytype's two sorts of terrace.", "search": "Basin hopping with short anneals, on the learned potentials PET-MAD-XS and PET-MAD-S (1.6), which have no spin, tried 11,776 structures, with the added atoms on the surface, in its bonds and beneath it. The lowest structures at a lower coverage (repeated at other sites), at a neighbouring coverage (after a further search) and with other added elements were also tried here, first on a learned potential. The surface's own atoms could move, but none was added or lost beyond the exchange, which fixes only the net composition. A structure didn't count if a molecule had come off (but for a hydride that hydrogen bonds hold), if two like added atoms had bonded, if one lay among the held atoms, or if it stood over 6 Å above the starting top. DFT calculated 16 of them and relaxed 7, with PET-MAD-S choosing the optimiser's steps. The lowest in this cell needn't be the real surface's form, nor one that it can reach.", "known_errors": "This kind's check against measurements passed for structures, and missed for energies and levels. In r²SCAN+rVV10, 25 bond lengths of adatoms on metals, Si and Ge were off by a mean 1.3% (0.03 Å), and the commonest site was right in all 30 layers, though for I on Ni(100) the lowest structure was a rebuilt one, and not the measured overlayer. It overbound H, O, Cl and I on metals by a mean 12% of the bond to the free atom (0.41 eV in 14 cases, against a mark of 8%), and by 28% in the four with a halogen. On those 14, rev-vdW-DF2 erred by 12% and RPBE by 5%. They take the lowest calculated coverage, which can be below the measured one. In r²SCAN+rVV10, eight changes of a work function, ionisation energy or electron affinity were off by a mean 38% (0.51 eV, against a mark of 25%), and 11 of 12 measured signs were right. The largest error was 87% (2.6 eV), for O on diamond, where the search found a rebuilt layer that the real surface needn't have. No binding energy was checked on a semiconductor. Against nine measured enthalpies of reactions among main-group gases, the bare electronic energies were off by a mean 2% (0.16 eV) in r²SCAN+rVV10, 8% in RPBE, 5% in rev-vdW-DF2 and 2% in HSE06. Against four of tungsten's fluorides, which also lack spin–orbit coupling, r²SCAN+rVV10 overbound by a mean 7% (0.9 eV). Removal energies haven't been checked against measurements, and aren't etch rates. They can jump by several eV between coverages, with how well the hole heals. Of about 1,600 whose remaining atoms another calculation also reached, a fifth were over 10% lower with the rest in its lowest known form. RPBE's removal energies can be far below the others'. In one test each on Si, TiN and HfO₂, relaxing the slabs in RPBE at its own volume raised them by 1, 5 and 19% (up to 0.65 eV), which closed under a fifth of that difference. A second search, twice as hard and from another seed, ended over 0.05 eV a cell above or below the first in 3 of 78 plain overlayers, and in 33 of 76 rebuilt layers. Those 33 differed by a median 3% of the mean reaction energy (0.04 eV), and four by over 10%. On the same structures and one k-point, VASP differed from our DFT code by a mean 0.7% in both 173 reaction energies (0.01 eV) and 100 removal energies (0.03 eV).", "lowest_structure_in_r²SCAN+rVV10": "The added atoms lie on the surface, and break none of its back bonds.", "reaction_energies_eV (negative is downhill)": [{"reaction": "H(surface) + HBr(g) → Br(surface) + H₂(g)", "mean_from_the_starting_surface": {"r²SCAN+rVV10": 0.81, "RPBE": 1.19, "rev-vdW-DF2": 0.7, "HSE06": 1.12}, "methods_on_its_sign": "they agree", "mean_from_3_to_6_in_the_cell": {"r²SCAN+rVV10": 1.11, "RPBE": 1.54, "rev-vdW-DF2": 0.99, "HSE06": 1.43}}, {"reaction": "H(surface) + 1/2 Br₂(g) → Br(surface) + 1/2 H₂(g)", "mean_from_the_starting_surface": {"r²SCAN+rVV10": 0.28, "RPBE": 0.72, "rev-vdW-DF2": 0.26, "HSE06": 0.58}, "methods_on_its_sign": "they agree"}], "taking_off_an_atom": {"about": "The energy to take one atom of the surface into the gas, alone or with ligands from within 5 Å. PET-MAD-S ranked up to 12 unlike atoms that have enough within that reach, mostly with only their own and the nearest others, and DFT relaxed what the easiest of those left behind. That had no further search, so each value is an upper bound on its reaction's energy in this cell. A lone atom was taken from a modified site. Bonds and moves are net changes, since a like atom can drop into the hole. Only these products were tried.", "from_this_surface": [{"leaves_as": "SiBr₄(g)", "its_unpaired_electrons_in_r²SCAN+rVV10": 0, "energy_eV": {"r²SCAN+rVV10": 4.05, "RPBE": 1.28, "rev-vdW-DF2": 3.94, "HSE06": 3.26}, "methods_on_the_sign": "they agree", "bonds_cut": {"C–Si": 4, "C–Br": 4}, "net_bonds_gained_by_the_rest": {"C–C": 3, "C–Si": -2}, "its_ligands": "It had none of its 4 ligands, and took 4 from other atoms.", "atoms_tried": 1, "largest_move_of_the_rest_Å": 2.39}], "from_the_starting_surface": [{"leaves_as": "Si(g)", "its_unpaired_electrons_in_r²SCAN+rVV10": 2, "energy_eV": {"r²SCAN+rVV10": 12.43, "RPBE": 11.65, "rev-vdW-DF2": 12.36, "HSE06": 12.65}, "methods_on_the_sign": "they agree", "bonds_cut": {"C–Si": 4}, "atoms_tried": 1, "largest_move_of_the_rest_Å": 0.59, "with_the_rest_in_its_lowest_known_form": {"about": "Another calculation reached a lower structure of the remaining atoms, by taking SiH₄ off the surface with added H (4 in the cell). Getting there from this one may take several hops, which weren't calculated.", "energy_eV": {"r²SCAN+rVV10": 11.87, "RPBE": 10.19, "rev-vdW-DF2": 10.94, "HSE06": 11.71}}}], "gave_no_value": ["CBr₄"]}, "the_modified_layer": {"about": "All in r²SCAN+rVV10, as means over each group. For the surface's own atoms, two numbers are the values before and after the modification. Bonds are judged by distance. A back bond joins two of the starting surface's atoms, other than H and terminal groups, and counts as broken once it's 25% longer or another atom has gone into it. ICOHP (more negative for a stronger covalent bond, and not a bond energy) and the bond order ICOBI come from our DFT code's own, still provisional projection, and compare only between bonds of the same elements. Bader's charges are left out where their basins are in doubt. Löwdin's depend on the projection, and show only trends.", "added_atoms": [{"atoms": "6 Br, bonded to 1 C", "height_over_those_Å": 1.97, "Bader_charge_e": -0.14, "Löwdin_charge_e": 0.0, "Br–C": {"length_Å": 1.994, "ICOHP_eV": -5.82, "ICOBI": 0.92}}], "lowest_and_highest_added_atom_over_the_starting_top_Å": [0.87, 0.87], "mean_distance_to_the_nearest_like_added_atom_Å": {"Br": 3.4}, "the_surface's_atoms": [{"atoms": "6 C, bonded to 1 Br of the added atoms", "rise_Å": 0.0, "Bader_charge_e": [-2.19, -2.09], "change_of_Löwdin_charge_e": 0.19, "back_bonds_an_atom": {"before": 3.0, "kept": 3.0}, "kept_back_bonds": {"to": "Si", "length_Å": [1.873, 1.881], "ICOHP_eV": [-7.27, -7.27], "ICOBI": [0.843, 0.828]}}], "broken_back_bonds_in_the_cell": 0}, "levels_eV": {"about": "The edges are the highest filled and lowest empty levels on the mesh, from the vacuum over the top face. The whole slab's are often states of its untreated back, so the upper half's take only levels with a third or more of their weight above about the starting slab's middle, and can jump by 1 eV or more as a level crosses that share. They are a thin slab's, which may be surface states, and aren't the bulk's ionisation energy or electron affinity.", "edges": {"r²SCAN+rVV10": {"before": {"whole_slab": [-4.09, -1.16], "upper_half": [-4.09, -1.16]}, "after": {"whole_slab": [-5.75, -3.01], "upper_half": [-5.75, -3.01]}}, "HSE06": {"before": {"whole_slab": [-4.46, -0.96], "upper_half": [-4.46, -0.96]}, "after": {"whole_slab": [-6.12, -2.77], "upper_half": [-6.12, -2.77]}}}, "rise_of_the_vacuum_level_over_the_held_atoms'_potential": {"r²SCAN+rVV10": 1.68, "RPBE": 1.56, "rev-vdW-DF2": 1.53, "HSE06": 1.67}}, "other_structures": {"others_that_r²SCAN+rVV10_relaxed_to_within_0.01_to_0.2_eV_a_cell": 2, "some_with_other_sites_or_bonds (which needn't be the next lowest)": [{"r²SCAN+rVV10_energy_above_this_one_eV_a_cell": 1.62, "added_atoms": "5 Br bonded to 1 C; 1 Br bonded to 1 Si. Broken bonds of the surface's own: 1. New ones: 1."}]}, "structure": {"about": "Relaxed in r²SCAN+rVV10, in Cartesian Å, and without its 72 deepest atoms.", "cell": [[10.652, 0.0, 0.0], [-5.326, 9.225, 0.0], [0.0, 0.0, 30.0]], "added": ["Br -2.38 7.52 13.61", "Br 2.95 1.71 13.61", "Br 5.33 5.82 13.61", "Br 7.70 1.70 13.61", "Br 2.37 7.53 13.61", "Br 0.00 3.41 13.61"], "others": ["H 5.33 9.22 12.82", "H -0.02 9.22 12.71", "H 2.67 4.63 12.71", "H 8.00 4.59 12.71", "H 0.00 6.15 12.68", "H 5.33 3.08 12.68", "C 5.33 9.22 11.72", "C -2.64 7.67 11.64", "C 2.69 1.56 11.64", "C 2.63 7.67 11.64", "C 5.33 6.12 11.64", "C 7.96 1.55 11.64", "C 0.00 3.11 11.64", "C 2.67 4.62 11.62", "C 5.32 0.00 11.62", "C 7.99 4.60 11.62", "C 0.00 6.15 11.59", "C 5.33 3.08 11.59", "Si 1.77 0.00 11.11", "Si 9.76 1.54 11.11", "Si 4.44 7.69 11.11", "Si 1.79 3.10 11.05", "Si 7.11 6.13 11.05", "Si 7.07 0.00 11.05", "Si -0.86 7.69 11.01", "Si 1.76 6.13 11.01", "Si 4.46 1.54 11.01", "Si 7.09 3.10 11.01", "Si 4.42 4.59 11.01", "Si -0.90 4.64 11.01", "C 4.44 7.68 9.20", "C 1.78 0.00 9.20", "C 9.76 1.54 9.20", "C 1.77 3.07 9.15", "C 7.10 6.15 9.15", "C 7.11 0.00 9.15", "C -0.88 7.69 9.13", "C 1.77 6.15 9.13", "C 7.10 3.08 9.13", "C -0.89 4.61 9.13", "C 4.44 1.54 9.13", "C 4.43 4.61 9.13"]}, "second_code": {"method": "r²SCAN+rVV10 single points on the same structures, in our DFT code and in VASP (600 eV), in eV. Both use one k-point, so they compare the codes and aren't converged values.", "H(surface) + HBr(g) → Br(surface) + H₂(g)": {"our DFT code": 0.81, "VASP": 0.81}, "taking off SiBr₄(g)": {"our DFT code": 4.07, "VASP": 4.1}}, "run_times": ["r²SCAN+rVV10 relaxation of the starting surface in our DFT code, with other functionals' single points (120 atoms): 1,054 s on 16 vCPUs (Intel Xeon).", "r²SCAN+rVV10 relaxations of a gas in our DFT code, with other functionals' single points, 5 runs (1 to 5 atoms): 29 to 470 s each on 8 vCPUs (AMD EPYC, Intel Xeon).", "relaxations with the treatment undone, on the learned potential PET-MAD-S (1.6): 115 s on 16 vCPUs (Intel Xeon).", "r²SCAN+rVV10 relaxations of the surfaces that products leave behind, in our DFT code, with other functionals' single points, 3 runs (115 to 119 atoms): 459 to 2,658 s each on 16 vCPUs (AMD EPYC 9755, Intel Xeon, Intel Xeon 6975P-C).", "HSE06 single points in our DFT code, from r²SCAN+rVV10's states, 2 runs (115 to 120 atoms): 54 to 64 s each on one H100.", "basin hopping on the learned potentials PET-MAD-XS and PET-MAD-S (1.6), 3 runs (120 atoms): 1,250 to 1,451 s each on 16 vCPUs (AMD EPYC, Intel Xeon).", "r²SCAN+rVV10 relaxations of a coverage's candidates in our DFT code, with other functionals' single points (120 atoms): 2,018 s on 16 vCPUs (Intel Xeon).", "relaxations with a learned potential, and not DFT (120 atoms): 2 s on one shared H100.", "single point with r²SCAN+rVV10 in our DFT code, 3 runs (115 to 120 atoms): 58 to 92 s each on 16 vCPUs (AMD EPYC, Intel Xeon)."]}